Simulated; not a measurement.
{"formula": "La2Rh2Ga", "space_group": "Immm", "property": "optical response and colour of a metal", "method": {"name": "r²SCAN", "program": "dft", "known_error": "In our tests on 21 metals, its reflectance near 633 nm missed the measured one by 4 percentage points in the median, but by 19 to 28 in copper, TiN and AuAl₂, and in an earlier test by 38 in VN."}, "notes": ["The spectrum is that of independent particles, without local fields or spin–orbit coupling. The free electrons' damping isn't calculated, but taken as 0.1 eV. The transitions between bands are smeared by 0.1 eV, and their lifetimes, which would smooth peaks and dips, are left out.", "A reflectance is a flat surface's at normal incidence, and the colour is that of its mirror reflection in daylight. They and ε are means over polarisations. The film is free-standing and has that mean ε, and the sunlight is AM1.5G. The sphere is far smaller than the wavelength, and a value for a range is a mean over photon energy. The dip is the lowest clear local minimum from 390 to 750 nm, and its place is only rough.", "r²SCAN misplaces the f levels of La, so the transitions from or to them are unreliable.", "The lowest plasmon is taken as the first energy at which ε₁ rises through zero with an ε₂ under 2, or under 5 if that zero is sharp. The strongest peak of energy loss can lie far higher. Over 8 eV ε₁ often grazes zero, so the plasmon can be many eV wide, and another zero could have counted. Its energy hasn't been tested against measurement."], "caution": "The crystal's structure or ground state is in some doubt; see the notes after the results.", "values": {"unscreened_plasma_energy_of_free_electrons_eV": 3.73, "least_unscreened_plasma_energy_over_polarisations_eV": 2.93, "polarisation_of_plasmon_and_onset": "along a", "lowest_plasmon_eV": 12.0, "interband_onset_eV": null, "reflectance_percent": {"450 nm": 48, "550 nm": 46, "633 nm": 50, "650 nm": 51}, "permittivity_at_633_nm": {"ε1": 1.8, "ε2": 16}, "dip_in_reflectance": {"wavelength_nm": 550, "reflectance_percent": 46}, "interband_ε2": {"0.5 eV": 54, "0.75 eV": 45, "1 eV": 34, "1.25 eV": 21, "1.5 eV": 20, "2 eV": 15, "3 eV": 18, "5 eV": 6.7}, "colour_CIELAB": {"L*": 74, "a*": 3, "b*": -2, "C*": 3}, "sunlight_absorbed_by_an_opaque_piece_percent": 44, "daylight_through_a_10_nm_film_percent": 28, "width_of_hyperbolic_range_eV": 0.0, "absorption_of_a_small_sphere_in_water_um2_per_um3": {"400 to 700 nm": 14, "700 to 1350 nm": 5.7}, "mean_interband_ε2_from_800_to_2500_nm": 33}, "structure": {"cell": {"a": 4.318, "b": 5.926, "c": 8.622}, "sites": [["La", "4i", 0, 0, 0.3004], ["Rh", "4g", 0, 0.248, 0], ["Ga", "2b", 0, 0.5, 0.5]], "relaxed_in": "r²SCAN", "starting_structure": "a calculated one from the Alexandria database"}, "ground_state": {"method": "r²SCAN", "program": "dft", "energy_above_hull_meV_per_atom": 29, "magnetic_order": "none"}, "notes_on_the_results": {"notes": ["The free electrons' plasma energy is 3.73 eV (4.7 along a, 3.4 along b and 2.9 along c). The plasmon is given for light polarised along a, where the crystal conducts best. That polarisation's ε₁ first rises through zero at 2.21 eV, but with an ε₂ of 11 that is too damped to count as a plasmon. The lowest zero that is sharp, or has little loss, is the plasmon at 12.00 eV.", "Up to 8 eV, the mean ε₂ of the transitions between bands has a local peak of 18 at 3.0 eV. For light polarised along a, the ε₂ of the transitions between bands is already over 1 at 0.3 eV, the lowest energy that is looked at, so no onset is given. A clear window, in which it stays under 1 just above the plasmon, is looked for only where the plasmon lies under 5 eV.", "At 633 nm, by axis, ε is −3.8 + 13i along a, 2.1 + 19i along b and 7.2 + 15i along c. Depending on the polarisation, it reflects 53% along a, 52% along b and 44% along c, a contrast of 9 points.", "The absorption of a small sphere of it in water has no strong, clear peak between 0.5 and 5 eV, but rises to 81 μm² per μm³ by 5 eV. The sphere's plasmon needs ε₁ near −3.5 and a small ε₂.", "From 0.73 eV to 2.20 eV, ε₁ is negative for one polarisation and positive for another, and that is the widest of several such stretches. But to count as hyperbolic it has to be larger in size than ε₂ in both, and no such range is 0.05 eV wide. Within that stretch it comes nearest at 1.86 eV, where ε is −5.2 + 13i along a, 2.6 + 22i along b and 5.8 + 15i along c.", "The remaining notes are on the crystal's structure and ground state.", "Another structure of this formula, one from Alexandria in space group C2/c, lies 27 meV per atom below the crystal."]}, "run_times": {"this_property": ["r²SCAN single point with independent-particle optics (5 atoms, 576 k-points, 288-point k-mesh for the optics, 101 bands, k·p interpolation between the k-points): 2.1 min on 4 vCPUs (Intel Xeon)."]}}